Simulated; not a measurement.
{"film": "RuAl", "face": "RuAl(110)", "precursor": "Ru(C6H6)(chd)", "co_reactants": ["AlH3(N(CH3)3)"], "abbreviations": {"chd": "1,3-cyclohexadiene, C6H8", "C6H6": "benzene, C6H6"}, "about": "A calculated cycle of thermal atomic layer deposition (ALD), in growth on one face of the film itself, so it says nothing of nucleation on another material. Its values are calculated, and use a measurement only where they say so. The precursor and the process may never have been tried, and volatility wasn't calculated. * marks an adsorbed species, (g) a gas and (s) a solid. Formulas show which atoms are joined, and no multiple bonds.", "caveat": "In rev-vdW-DF2's tests of this slab with Cl, CO and an adatom, a finer k-mesh than the energies' moved an energy of adsorption by up to 0.007 eV (0.4%), a wider cell (where the site was the same) by 0.01 eV (0.6%), and more held layers by 0.05 eV (2.7%), where the percentages are of those energies' mean size. The clean slab has no moment in rev-vdW-DF2, but r²SCAN+rVV10 has a magnetic state that is 1 meV an atom lower, which isn't used.", "series": ["Thermal ALD on RuAl(110) with AlH3(N(CH3)3), in which the metal's precursor changes", "Thermal ALD on RuAl(110) from Ru(C6H6)(chd), in which the co-reactant changes", "Thermal ALD from Ru(C6H6)(chd) and AlH3(N(CH3)3), in which the film or its face changes"], "conditions": "Ru(C6H6)(chd) at 10 Pa for 2 s, then AlH3(N(CH3)3) at 100 Pa for 10 s, each followed by 5 s in vacuum.", "method": {"slab": "The slab was cut from the crystal at rev-vdW-DF2's lattice (a = 2.993 Å), and is 6.3 Å thick, with its lowest 50% of atoms held and Al and Ru outermost. In rev-vdW-DF2 its surface energy is 42% above that of the lowest face that was tried, (100), at chemical potentials midway between those of the film's equilibria with its two neighbouring solids.", "dft": "Plane-wave PAW DFT in our DFT code. Each adsorbed fragment and each step was calculated alone on a slab about 11 to 14 Å wide. Learned potentials proposed poses and paths, and rev-vdW-DF2 gave the structures and the adsorbates' harmonic vibrations. r²SCAN+rVV10, optB88-vdW and RPBE are single points on those. optB88-vdW is close kin to rev-vdW-DF2, so their agreement shows little. RPBE has no dispersion, and can leave a molecule unbound on those structures, which acts as a false barrier to its landing, so its kinetics means little for bulky precursors.", "network": "The steps were listed by rule: the loss of each ligand, the scissions of small fragments, chosen transfers of H and of ligands, and the ways to volatile products. A step outside that list may be faster. A metal complex or silane that any of our cycles doses is taken only in the pose in which it lands, even where a step makes it on the face. Some have a form that is lower by 0.2 to about 2 eV, so such a step can be far too slow. A larger ligand breaks down only by the one or two routes that a rough search with the learned potential PET-MAD found easiest, and takes H in one order. That choice matters: for one Ru precursor, adding other cycles' carbon fragments cut the growth 7 to 600 times, and the precursor's own deposition thousands of times. The co-reactant by itself runs on all this cycle's steps, which depend on the precursor's ligands, so its own deposit, and whether growth counts as self-limited, can differ greatly between cycles on one face.", "rates": "Harmonic transition-state theory, on the adsorbates' own modes less a saddle's lowest, with those under 50 cm⁻¹ raised to that, and ideal gases with their full entropy. There's no tunnelling, and equivalent paths count once. Diffusion and a molecule's landing in its adsorbed state are assumed to have no barrier. An atom joins or leaves a solid, with no barrier, as a bare adatom. On a flat face a lone one usually lies well above the solid, so the last ligand may leave more easily at a real step or island. A metal atom can also do so with one of the face's O, as at a kink, and in a further run with one halogen. Either can give etching, which may or may not be real. Where DFT's layers of a compound film's own elements, or of Al or Zn, gather into islands, atoms also pass straight between those and the solids, which can speed etching as well as growth, though a step's values are a lone adatom's. Other atoms first have to leave theirs.", "simulation": "Our own mean-field rate equations, with 15 sites a nm² and nothing fitted to measurements, ran from the clean face for up to 100 cycles. Residues can go on building up for thousands, so even a growth that isn't marked as still changing may later fall, or stop. By-products never return, one with a metal, Si or B but no C or H leaves no faster than its vapour pressure in that functional allows (where it isn't also a reactant, and the calculated solids and 100 Pa of O2 can make it up; RPBE's is often many powers of ten above the others', and can give false etching), and the face keeps its structure. In a cycle, residues stay on top and block the face, and a solid that their chemical potentials favour is only noted. The precursor was also run by itself, on the steps that all its cycles on this face share, and once more with its metal's carbides, nitrides, oxides and phosphides free to grow and one atomic layer of the film within reach. Any carbon of its own can also become graphite, with no barrier, in a third such run, and in no other. In those three its own O, and its N except on a nitride, are crowded as its other fragments are. No other solid has a surface of its own, so the model can miss the growth of an oxide that ends a real window. The cycles ended sooner only where they repeated exactly, or were very slow to integrate. Any others are marked as still changing if their deposit varied by over 5% plus 0.005 atoms a nm² in the last 30, unless they swing. A swing's mean can depend on the time steps. The metal and each calculated compound of the film's two elements can grow, with no barrier to nucleation or to mixing, though a bare metal atom reaches a compound only through its pure solid, and one atomic layer of the earlier film can react in each cycle, or in the whole of a reactant's run by itself. Many windows rest on that depth. Bare foreign adatoms that are under 1e-20 a site name no solid, unless the face also holds islands of them, or bare carbon chains.", "crowding": "A fragment's binding weakens as in DFT's layers of it, or of one with the same two or more atoms other than H, and steeply beyond the densest, which a small cell can make too sharp for a large ligand. Any other, and NH3, is raised by the layer's spreading pressure times its van der Waals footprint, and if it's volatile by at most its binding. Any attraction in DFT's layers is left out, unless single atoms gather into islands. A gas with a calculated vapour pressure counts as volatile above 1e-4 Pa, a sharp switch that can itself start or stop the growth. Only this cycle's own layers lend their curves, so another cycle on this face may crowd the same fragment differently. A molecule that may lie on top of the layer takes almost no room, so one that evaporates slowly can pile up past a layer. A metal complex's saddle is raised as its reactants are, and any other by the mean of its two sides. There are no hydrogen bonds between unlike species, so NH3 and H2O are hindered too much. In 5678 of our rev-vdW-DF2 calculations of a fragment or a saddle in a layer of another, made after this rule was chosen, the mean rise was 0.52 eV, and 0.80 eV by this rule, whose mean error was 0.50 eV (77% of the rises' mean size). 40% of those layers were of O, CO, Cl or F, and 75% on pure metals. A full layer can jam, since a step's products need their whole size in it, which can give a false lack of growth. Growth can be very sensitive to those sizes: making one residue 7% smaller cut one cycle's a hundredfold, and giving fragments that differ only in H their own sizes, in place of one, moved some onsets by over 200 K, in several functionals alike. The model also assumes that H crowds only H, that bare metal atoms crowd only each other, that a co-reactant's own O, N, halogen, Si, B, Al or Zn species crowd only each other (but for O beside a halide or oxide precursor), and that all the rest crowd each other. In DFT's layers those groups do crowd each other. The assumption stands in for a real layer's defects and for reactions on top of it, so the groups' amounts can add up to more than a real face holds. One further run has a single group. Where a layer was calculated in two cells, and its lone fragment binds more strongly in the wider one than in the narrower, that gain is left out, as is any smaller repulsion. Once off its Al, the alane's amine is crowded with the precursor's residues, on its own layer's curve, but is raised by at most its binding."}, "checks_against_measurements": ["This model missed our pass mark against published processes (70% of each outcome right, and temperatures within 50 K, better than guessing their median and 75% in order). So did an earlier version, whose cases guided its changes. It ran at its own doses, on flat faces, and is fitted to no case, but wasn't built blind to any. Growth counted, self-limited or not, at any temperature that the paper tried, unless one foreign solid stayed favoured. The figures are rev-vdW-DF2's. Its new cases are too few for a pass. Of 6 processes that grew the metal, it grew it in 3, but all of those are just old cases with one more dose. In 6 that grew an oxide or a nitride, it grew no metal, but nothing else either. For 7 precursors, its temperatures of decomposition were a mean 219 K from the published ones (42% of the absolute temperature; +162 K with its sign), or 120 K (23%; +40 K) if their carbon can become graphite, against 85 K for guessing their median. Many of the published ones are only upper bounds, and one is disputed. On the old cases, which are no test of the changes, it grew the metal in 19 of the 24 that did (RPBE in 4, and rev-vdW-DF2 in 2 if every adsorbate crowds every other), and wrongly in 3 of the 11 that didn't. It was off by 78 K (16%; +58 K) in 18 lowest reported temperatures of growth, against 47 K for guessing, and by 267 K (50%; +255 K) in 8 of decomposition, or 126 K (24%; +37 K) with graphite, against 86 K. Temperatures outside 50 to 650 °C count as those ends, and without graphite 9 of the 15 precursors didn't decompose below 650 °C. Most of the processes that grew the metal burn the ligands of Ru, Rh or Ir, and none confirms the model's growth from a chloride, or of a silicide or an aluminide.", "The model also missed our pass mark on published processes for Co, Cu, Ni, Pt, W and four nitrides, with no silicide or aluminide among them. They were listed beforehand, but the model was then changed after runs on closely related cycles, and a few weren't calculated. In rev-vdW-DF2 it grew the metal in 13 of 15 that did (7 if every adsorbate crowds every other, and 4 in RPBE), though two of those were only a Cu precursor's own decomposition. The count stayed at 13 until more of nitrogen's steps were added, which made it 14, but that came after these results had been seen, so the gain is no test. It grew the metal in just 2 of 12 more that had been set aside as poorer tests. It grew a conducting nitride in 2 of 10 that did, and only from 450 °C. Of 28 that gave an oxide, another nitride or nothing, it wrongly grew the conductor in 11 (4 with that crowding), and nothing in 14. With O₂ or O₃ as the only co-reactant, all 12 processes of Co, Cu, Ni and W really gave oxides, but it gave the metal in 7. It was off by a mean 122 K (23% of the absolute temperature; +89 K with its sign) in 11 lowest reported temperatures of growth, most of all on the nitrides, against 79 K for guessing their median. In 11 temperatures of decomposition, many only bounds and none on Cu or Ni, it was off by 264 K (51%; +264 K), or 135 K (26%; +84 K) with graphite, against 66 K. Those figures count as 650 °C the 2 that didn't grow below that, and the 7 that didn't decompose (1 with graphite).", "Against the tabulated enthalpies of 26 whole reactions of 12 precursors (halides, carbonyls and RuO₄), for each molecule of precursor, the mean absolute error was 1.57 eV (47% of the mean size) in rev-vdW-DF2, 1.59 (47%) in r²SCAN+rVV10, 1.94 (57%) in optB88-vdW and 1.76 (52%) in RPBE. Every one was too far uphill in every method, so the methods' spread doesn't show this error. VASP repeated three of them in all but RPBE, and was a further 0.05 to 0.36 eV uphill (2% to 13% of the error). In rev-vdW-DF2, 93 differences between them of over 0.3 eV (5.1 on average) were 15% off, and 95% had the right sign. So rev-vdW-DF2 missed our pass mark (0.5 eV and 15%). For 3 that burn two precursors' ligands, the mean absolute error was 5.53 eV (8.9% of the mean size) in rev-vdW-DF2, 4.46 (7.1%) in r²SCAN+rVV10, 5.67 (9.1%) in optB88-vdW and 4.88 (7.8%) in RPBE. So rev-vdW-DF2 missed our pass mark (the same).", "Against 15 barriers of small molecules on Ru, Rh, Ir and NiAl, derived from measurements (three are those of functionals that match molecular beams, one of them RPBE), the mean absolute error was 0.41 eV (46% of the mean size) in rev-vdW-DF2, 0.50 (55%) in r²SCAN+rVV10, 0.35 (39%) in optB88-vdW and 0.16 (18%) in RPBE. On average rev-vdW-DF2 put the 7 from the gas 0.56 eV (77%) too low, the 5 splittings on the surface 0.29 eV (31%) too low and the 3 recombinations 0.28 eV (22%) too high. In rev-vdW-DF2, 29 differences between them of over 0.2 eV (0.87 on average) were 58% off, and 86% had the right sign. So rev-vdW-DF2 missed our pass mark (0.2 eV and 25%, with differences under 50% off and 85% right in sign). RPBE met it. Trends between faces are barely tested. No measured case had a halogen, a precursor or a large ligand, or was on Mo or a silicide.", "Against 9 binding energies of H, O and small molecules on Ru, Rh and Ir, derived from measurements, the mean absolute error was 0.33 eV (29% of the mean size) in rev-vdW-DF2, 0.49 (43%) in r²SCAN+rVV10, 0.33 (29%) in optB88-vdW and 0.29 (25%) in RPBE. In rev-vdW-DF2, all of them were too strong. RPBE's error is mostly that of NH₃ and two alkanes, which it binds too weakly or not at all. In rev-vdW-DF2, 7 differences between them of over 0.2 eV (0.61 on average) were 25% off, and 100% had the right sign. So rev-vdW-DF2 missed our pass mark (0.2 eV and 25%, with differences under 50% off and 85% right in sign). Trends between faces are barely tested. No measured case had a halogen, a precursor or a large ligand, or was on Mo or a compound."], "this_network": {"fragments": 84, "steps": {"with a saddle": 113, "with no saddle on their lowest proposed path": 1, "with an estimated top": 3}, "layers": 16}, "how_steps_are_given": "Each functional's list is the reaction energy and the barrier (electronic, in eV), and log10 of the rate constant per second at 200, 300 and 400 °C. All are for the bare face, and count from reactants that lie apart, so crowding changes them. A rate is the constant times each reactant's coverage, and a landing's is for one site at its dose's pressure. The bonds and the prefactor are rev-vdW-DF2's, and the prefactor goes with the electronic barrier at 300 °C. The lists of fastest steps rank only scissions, chosen transfers and desorption, and not additions or most other reverse steps, which may be faster.", "cycle": {"simulation": "rev-vdW-DF2's at 400 °C", "outcome": "the cycles deposit an excess of the co-reactant's metal, with solid C favoured; the co-reactant by itself, from the clean face, goes on depositing its own metal", "route": "A closed route for one unit of film, which doesn't run at any useful rate. It's pieced together from the commonest steps in any of that simulation's cycles, with a preference for taking up a co-reactant and for ordinary by-products.", "net": {"reaction": "Ru(C6H6)(chd)(g) + AlH3(N(CH3)3)(g) → RuAl(s) + C6H6(g) + 3/4 N(CH3)3(g) + 13/4 C2H4(g) + 1/4 HCN(g)", "electronic energy, and free energy at 200, 300 and 400 °C with each gas at 1 bar, in eV": {"rev-vdW-DF2": [-0.84, -3.38, -3.9, -4.42], "r²SCAN+rVV10": [-0.86, -3.4, -3.92, -4.44], "optB88-vdW": [-0.88, -3.42, -3.94, -4.46], "RPBE": [-1.91, -4.45, -4.97, -5.49]}, "agreement": "The functionals agree on the sign at 300 °C, where they differ by up to 1.07 eV, or 26% of its mean size.", "by_other_methods": {"about": "Enthalpy at 298 K, partly from measurement. The gases and the solid's free atoms are in each method, in Gaussians, with rev-vdW-DF2's vibrations. The atoms condense by their elements' measured enthalpies of sublimation (CRC Handbook, 2000), and a compound forms from its elements in rev-vdW-DF2. It has no spin–orbit coupling, whose lowering of a heavy atom would put deposition further downhill. No rate or simulation uses it. Against the tabulated enthalpies of 12 reductions of gaseous halides and oxides by H₂, the mean absolute error was 0.46 eV (20% of the mean size) in ωB97M-V, 0.55 (23%) in ωB97M(2) and 0.35 (15%) in CCSD(T). So ωB97M-V missed our pass mark (0.5 eV and 15%). On the 26 reactions by which the slabs' methods were checked, the mean absolute error was 0.72 eV (21% of the mean size) in ωB97M-V, 0.85 (25%) in ωB97M(2) and 0.32 (9.4%) in CCSD(T). On the 3 that burn ligands, the mean absolute error was 1.68 eV (2.7% of the mean size) in ωB97M-V, 1.68 (2.7%) in ωB97M(2) and 0.32 (2.1%) in CCSD(T) (on the 1 that gave a value). No scored case had Rh or Ir.", "enthalpy_at_25_°C_eV": {"CCSD(T)": -0.72, "ωB97M-V": -1.19, "ωB97M(2)": -0.19}}}, "doses": [{"dose": "Ru(C6H6)(chd)", "sum": "1.08 RuAl6(s) + Ru(C6H6)(chd)(g) → 2.08 RuAl(s) + 22/5 AlH* + C6H6(g) + 6/5 CCHCHCHC*", "steps": [{"step": "Ru(C6H6)(chd)(g) → Ru(C6H6)(chd)*", "rev-vdW-DF2": [-1.12, 0.0, 3.7, 3.7, 3.6], "r²SCAN+rVV10": [-1.27, 0.0, 3.7, 3.7, 3.6], "optB88-vdW": [-1.08, 0.0, 3.7, 3.7, 3.6], "RPBE": [0.39, 0.39, -5.3, -4.4, -3.7]}, {"step": "Ru(C6H6)(chd)* → Ru(cyclo[CCHCHCHCHCH])(chd)* + H*", "rev-vdW-DF2": [-2.45, 0.26, 11.3, 11.4, 11.6], "r²SCAN+rVV10": [-2.77, 0.2, 12.0, 12.0, 12.1], "optB88-vdW": [-2.34, 0.26, 11.3, 11.5, 11.6], "RPBE": [-1.54, 0.43, 9.5, 10.0, 10.3], "bonds_at_the_saddle": "C–H 1.53 Å", "log10_prefactor": 13.8}, {"step": "Ru(cyclo[CCHCHCHCHCH])(chd)* → Ru(chd)* + cyclo[CCHCHCHCHCH]*", "rev-vdW-DF2": [0.4, -0.8, 1.6, 3.3], "r²SCAN+rVV10": [0.39, 1.37, -1.5, 1.0, 2.8], "optB88-vdW": [0.45, 1.29, -0.7, 1.7, 3.4], "RPBE": [0.32, 1.21, 0.2, 2.4, 4.0], "bonds_at_the_saddle": "Ru–C 3.21 Å", "log10_prefactor": 13.1}, {"step": "Ru(chd)* → Ru(cyclo[CH2CHCHCHCHCH])* + H*", "rev-vdW-DF2": [-0.61, 9.7, 10.3, 10.7], "r²SCAN+rVV10": [-0.76, 0.4, 9.8, 10.4, 10.7], "optB88-vdW": [-0.44, 0.5, 8.8, 9.5, 10.1], "RPBE": [-0.02, 0.42, 9.6, 10.2, 10.6], "bonds_at_the_saddle": "C–H 1.48 Å", "log10_prefactor": 13.9}, {"step": "Ru(cyclo[CH2CHCHCHCHCH])* → Ru* + cyclo[CH2CHCHCHCHCH]*", "note": "Its top is the highest of several saddles. In DFT further bonds parted beyond its top.", "rev-vdW-DF2": [0.38, 1.27, 0.8, 3.0, 4.5], "r²SCAN+rVV10": [0.4, 2.7, 4.3], "optB88-vdW": [0.38, 0.5, 2.7, 4.3], "RPBE": [0.34, 1.34, 0.0, 2.3, 4.0], "bonds_at_the_saddle": "Ru–C 2.59 Å", "log10_prefactor": 14.1}, {"step": "cyclo[CH2CHCHCHCHCH]* → C6H6* + H*", "rev-vdW-DF2": [-0.47, 0.63, 8.2, 9.1, 9.8], "r²SCAN+rVV10": [-0.67, 0.65, 8.0, 8.9, 9.6], "optB88-vdW": [-0.39, 0.67, 7.7, 8.7, 9.4], "RPBE": [-0.36, 0.72, 7.2, 8.3, 9.1], "bonds_at_the_saddle": "C–H 1.56 Å", "log10_prefactor": 14.6}, {"step": "C6H6* → C6H6(g)", "rev-vdW-DF2": [1.59, 1.59, 0.5, 3.4, 5.4], "r²SCAN+rVV10": [1.92, 1.92, -3.0, 0.5, 3.0], "optB88-vdW": [1.35, 1.35, 3.1, 5.5, 7.2], "RPBE": [0.09, 0.09, 13.0, 13.1, 13.1], "log10_prefactor": 17.4}, {"step": "cyclo[CCHCHCHCHCH]* → CHCHCHCHCHC*", "rev-vdW-DF2": [-0.06, 0.58, 7.5, 8.5, 9.2], "r²SCAN+rVV10": [-0.21, 0.48, 8.6, 9.4, 10.0], "optB88-vdW": [-0.02, 0.6, 7.2, 8.3, 9.0], "RPBE": [-0.17, 0.57, 7.6, 8.6, 9.3], "bonds_at_the_saddle": "C–C 2.13 Å", "log10_prefactor": 13.6}, {"step": "CHCHCHCHCHC* → CCHCHCHCHC* + H*", "rev-vdW-DF2": [-0.31, 0.43, 10.3, 10.9, 11.3], "r²SCAN+rVV10": [-0.45, 0.38, 10.9, 11.4, 11.8], "optB88-vdW": [-0.24, 0.51, 9.5, 10.3, 10.8], "RPBE": [-0.28, 0.45, 10.1, 10.7, 11.2], "bonds_at_the_saddle": "C–H 1.46 Å", "log10_prefactor": 14.7}, {"step": "CCHCHCHCHC* → CCHCHCCHC* + H*", "rev-vdW-DF2": [0.08, 0.74, 6.7, 7.9, 8.7], "r²SCAN+rVV10": [0.05, 0.84, 5.6, 7.0, 7.9], "optB88-vdW": [0.08, 0.69, 7.2, 8.3, 9.1], "RPBE": [0.22, 0.84, 5.6, 7.0, 7.9], "bonds_at_the_saddle": "C–H 1.59 Å", "log10_prefactor": 14.4}, {"step": "CCHCHCCHC* → CCHCHC* + CHC*", "rev-vdW-DF2": [-0.06, 1.15, 1.8, 3.9, 5.4], "r²SCAN+rVV10": [-0.1, 1.24, 0.9, 3.1, 4.7], "optB88-vdW": [-0.1, 1.12, 2.2, 4.2, 5.6], "RPBE": [-0.12, 1.07, 2.7, 4.6, 5.9], "bonds_at_the_saddle": "C–C 1.95 Å", "log10_prefactor": 14.0}, {"step": "1/5 RuAl6(s) → 1/5 RuAl(s) + Al*", "times": "27/5", "reaction_energy_eV": {"rev-vdW-DF2": -0.69, "r²SCAN+rVV10": -0.67, "optB88-vdW": -0.72, "RPBE": -0.44}}, {"step": "CHC* → C2* + H*", "times": "3/5", "rev-vdW-DF2": [0.3, 1.2, 2.0, 4.0, 5.5], "r²SCAN+rVV10": [0.21, 1.2, 2.0, 4.0, 5.5], "optB88-vdW": [0.31, 1.24, 1.6, 3.7, 5.2], "RPBE": [0.38, 1.21, 2.0, 4.0, 5.5], "bonds_at_the_saddle": "C–H 1.50 Å", "log10_prefactor": 14.6}, {"step": "2 CHC* → CCHCHC*", "times": "1/5", "rev-vdW-DF2": [-0.33, 0.8, 4.9, 6.4, 7.4], "r²SCAN+rVV10": [-0.19, 0.92, 3.7, 5.3, 6.5], "optB88-vdW": [-0.37, 0.85, 4.4, 6.0, 7.1], "RPBE": [-0.55, 0.66, 6.4, 7.6, 8.4], "bonds_at_the_saddle": "C–C 2.16 Å", "log10_prefactor": 13.4}, {"step": "C2* → 2 C*", "times": "3/5", "rev-vdW-DF2": [-0.73, 1.11, 1.5, 3.5, 4.9], "r²SCAN+rVV10": [-0.88, 1.13, 3.4, 4.8], "optB88-vdW": [-0.63, 1.2, 0.5, 2.7, 4.2], "RPBE": [-0.8, 1.32, -0.7, 1.7, 3.4], "bonds_at_the_saddle": "C–C 1.94 Å", "log10_prefactor": 13.3}, {"step": "CCHCHC* + C* → CCHCHCC*", "times": "6/5", "rev-vdW-DF2": [0.14, 1.36, -2.0, 0.5, 2.3], "r²SCAN+rVV10": [0.25, 1.35, -1.9, 0.6, 2.4], "optB88-vdW": [0.09, 1.4, -2.5, 0.1, 2.0], "RPBE": [0.17, 1.45, -3.0, -0.3, 1.6], "bonds_at_the_saddle": "C–C 2.06 Å", "log10_prefactor": 12.5}, {"step": "CCHCHCC* + H* → CCHCHCHC*", "times": "6/5", "rev-vdW-DF2": [-0.33, 0.96, 3.2, 5.0, 6.3], "r²SCAN+rVV10": [-0.19, 0.99, 2.9, 4.7, 6.0], "optB88-vdW": [-0.42, 1.0, 2.8, 4.6, 6.0], "RPBE": [-0.56, 0.94, 3.4, 5.2, 6.4], "bonds_at_the_saddle": "C–H 1.53 Å", "log10_prefactor": 13.4}, {"step": "Al* + H* → AlH*", "times": "22/5", "rev-vdW-DF2": [0.24, 0.26, 10.7, 11.3, 11.7], "r²SCAN+rVV10": [0.27, 0.3, 10.4, 11.0, 11.5], "optB88-vdW": [0.23, 0.26, 10.9, 11.4, 11.8], "RPBE": [0.21, 0.24, 11.0, 11.5, 11.9], "bonds_at_the_saddle": "Al–H 2.25 Å", "log10_prefactor": 13.6}, {"step": "Ru* → Ru(s)", "reaction_energy_eV": {"rev-vdW-DF2": -1.53, "r²SCAN+rVV10": -1.58, "optB88-vdW": -1.46, "RPBE": -1.42}}, {"step": "Ru(s) + Al* → RuAl(s)", "reaction_energy_eV": {"rev-vdW-DF2": -0.38, "r²SCAN+rVV10": -0.54, "optB88-vdW": -0.37, "RPBE": -0.63}}]}, {"dose": "AlH3(N(CH3)3)", "sum": "1.08 RuAl(s) + AlH3(N(CH3)3)(g) + 22/5 AlH* + 6/5 CCHCHCHC* → 1.08 RuAl6(s) + 3/4 N(CH3)3(g) + 13/4 C2H4(g) + 1/4 HCN(g)", "steps": [{"step": "AlH3(N(CH3)3)(g) → AlH3(N(CH3)3)*", "rev-vdW-DF2": [-3.71, 0.0, 4.9, 4.9, 4.9], "r²SCAN+rVV10": [-4.13, 0.0, 4.9, 4.9, 4.9], "optB88-vdW": [-3.58, 0.0, 4.9, 4.9, 4.9], "RPBE": [-2.74, 0.0, 4.9, 4.9, 4.9]}, {"step": "AlH3(N(CH3)3)* → AlH3* + N(CH3)3*", "rev-vdW-DF2": [0.11, 0.72, 6.9, 8.1, 9.0], "r²SCAN+rVV10": [0.08, 0.74, 6.6, 7.9, 8.8], "optB88-vdW": [0.15, 0.71, 6.9, 8.2, 9.0], "RPBE": [0.31, 0.67, 7.4, 8.5, 9.3], "bonds_at_the_saddle": "Al–N 3.63 Å", "log10_prefactor": 14.4}, {"step": "N(CH3)3* → CH3N(CH2)CH3* + H*", "times": "1/4", "rev-vdW-DF2": [-0.24, 0.6, 7.7, 8.6, 9.2], "r²SCAN+rVV10": [-0.4, 0.58, 7.8, 8.7, 9.3], "optB88-vdW": [-0.07, 0.71, 6.5, 7.6, 8.3], "RPBE": [-0.03, 0.77, 5.9, 7.1, 7.9], "bonds_at_the_saddle": "C–H 1.50 Å", "log10_prefactor": 13.8}, {"step": "CH3N(CH2)CH3* → CH3N(CH)CH3* + H*", "times": "1/4", "rev-vdW-DF2": [-0.35, 0.22, 11.7, 11.9, 12.1], "r²SCAN+rVV10": [0.22, 11.7, 11.9, 12.1], "optB88-vdW": [-0.34, 0.27, 11.1, 11.5, 11.7], "RPBE": [-0.29, 0.25, 11.3, 11.6, 11.8], "bonds_at_the_saddle": "C–H 1.54 Å", "log10_prefactor": 13.8}, {"step": "N(CH3)3* → N(CH3)3(g)", "times": "3/4", "rev-vdW-DF2": [1.11, 1.11, 6.0, 7.9, 9.1], "r²SCAN+rVV10": [1.25, 1.25, 4.5, 6.6, 8.1], "optB88-vdW": [1.16, 1.16, 5.5, 7.4, 8.7], "RPBE": [0.13, 0.13, 13.0, 13.1, 13.1], "log10_prefactor": 17.7}, {"step": "CH3N(CH)CH3* → CH3N(CH)CH2* + H*", "times": "1/4", "rev-vdW-DF2": [-0.09, 0.66, 7.6, 8.7, 9.4], "r²SCAN+rVV10": [-0.11, 0.69, 7.2, 8.4, 9.2], "optB88-vdW": [-0.04, 0.74, 6.8, 8.0, 8.9], "RPBE": [-0.2, 0.54, 8.9, 9.8, 10.4], "bonds_at_the_saddle": "C–H 1.50 Å", "log10_prefactor": 14.5}, {"step": "CH3N(CH)CH2* → CH3N(CH)CH* + H*", "times": "1/4", "rev-vdW-DF2": [-0.35, 0.29, 11.1, 11.4, 11.6], "r²SCAN+rVV10": [-0.58, 0.13, 12.8, 12.7, 12.7], "optB88-vdW": [-0.26, 0.42, 9.8, 10.3, 10.6], "RPBE": [-0.3, 0.57, 8.1, 8.9, 9.5], "bonds_at_the_saddle": "C–H 1.49 Å", "log10_prefactor": 13.9}, {"step": "CH3N(CH)CH* → CH3NCH* + CH*", "times": "1/4", "rev-vdW-DF2": [-1.19, 0.52, 8.0, 8.8, 9.4], "r²SCAN+rVV10": [-1.34, 0.52, 8.0, 8.9, 9.5], "optB88-vdW": [-1.14, 0.53, 7.8, 8.7, 9.4], "RPBE": [-0.89, 0.66, 6.5, 7.6, 8.4], "bonds_at_the_saddle": "N–C 1.95 Å", "log10_prefactor": 13.4}, {"step": "CCHCHCHC* → CCHCHCC* + H*", "times": "6/5", "rev-vdW-DF2": [0.33, 1.29, 1.2, 3.3, 4.8], "r²SCAN+rVV10": [0.19, 1.18, 2.3, 4.2, 5.6], "optB88-vdW": [0.42, 1.42, -0.3, 2.1, 3.8], "RPBE": [0.56, 1.5, -1.1, 1.4, 3.2], "bonds_at_the_saddle": "C–H 1.53 Å", "log10_prefactor": 14.6}, {"step": "CCHCHCC* → CCHCHC* + C*", "times": "6/5", "rev-vdW-DF2": [-0.14, 1.22, 0.3, 2.6, 4.1], "r²SCAN+rVV10": [-0.25, 1.09, 1.7, 3.7, 5.1], "optB88-vdW": [-0.09, 1.31, -0.6, 1.8, 3.5], "RPBE": [-0.17, 1.28, -0.3, 2.0, 3.7], "bonds_at_the_saddle": "C–C 2.06 Å", "log10_prefactor": 13.3}, {"step": "AlH3* → AlH2* + H*", "rev-vdW-DF2": [0.04, 0.04, 12.3, 12.4, 12.6], "r²SCAN+rVV10": [0.02, 0.04, 12.6, 12.7, 12.8], "optB88-vdW": [0.05, 0.05, 12.2, 12.4, 12.5], "RPBE": [0.07, 0.07, 12.0, 12.2, 12.3], "bonds_at_the_saddle": "Al–H 2.45 Å", "log10_prefactor": 12.8}, {"step": "CCHCHC* → 2 CHC*", "times": "6/5", "rev-vdW-DF2": [0.33, 1.13, 2.0, 4.0, 5.4], "r²SCAN+rVV10": [0.19, 1.11, 2.2, 4.2, 5.6], "optB88-vdW": [0.37, 1.22, 1.1, 3.2, 4.8], "RPBE": [0.55, 1.21, 1.1, 3.3, 4.8], "bonds_at_the_saddle": "C–C 2.16 Å", "log10_prefactor": 13.9}, {"step": "CH3NCH* → CH3NC* + H*", "times": "1/4", "rev-vdW-DF2": [-0.06, 0.69, 8.7, 9.8, 10.6], "r²SCAN+rVV10": [-0.14, 0.68, 8.8, 9.9, 10.6], "optB88-vdW": [0.0, 0.76, 8.0, 9.2, 10.1], "RPBE": [-0.23, 0.5, 10.8, 11.5, 12.0], "bonds_at_the_saddle": "C–H 1.41 Å", "log10_prefactor": 15.9}, {"step": "CH3NC* → CH2NC* + H*", "times": "1/4", "rev-vdW-DF2": [0.28, 0.94, 3.8, 5.2, 6.2], "r²SCAN+rVV10": [0.22, 0.96, 3.6, 5.0, 6.1], "optB88-vdW": [0.31, 0.99, 3.2, 4.7, 5.8], "RPBE": [0.29, 1.16, 1.4, 3.2, 4.5], "bonds_at_the_saddle": "C–H 1.75 Å", "log10_prefactor": 13.4}, {"step": "CH2NC* → CHNC* + H*", "times": "1/4", "rev-vdW-DF2": [-0.15, 0.51, 7.9, 8.6, 9.1], "r²SCAN+rVV10": [-0.3, 0.44, 8.7, 9.3, 9.7], "optB88-vdW": [-0.07, 0.59, 7.1, 8.0, 8.6], "RPBE": [0.07, 0.7, 5.9, 7.0, 7.7], "bonds_at_the_saddle": "C–H 1.46 Å", "log10_prefactor": 13.1}, {"step": "AlH2* → AlH* + H*", "rev-vdW-DF2": [-0.13, 0.06, 12.9, 13.0, 13.0], "r²SCAN+rVV10": [-0.18, 0.06, 12.8, 12.9, 13.0], "optB88-vdW": [-0.05, 0.07, 12.8, 12.9, 12.9], "RPBE": [0.01, 0.07, 12.8, 12.9, 13.0], "bonds_at_the_saddle": "Al–H 2.51 Å", "log10_prefactor": 13.5}, {"step": "CHNC* → CN* + CH*", "times": "1/4", "rev-vdW-DF2": [-0.97, 0.36, 9.5, 10.1, 10.5], "r²SCAN+rVV10": [-1.2, 0.24, 10.8, 11.2, 11.4], "optB88-vdW": [-0.92, 0.4, 9.0, 9.7, 10.2], "RPBE": [-0.78, 0.48, 8.2, 9.0, 9.6], "bonds_at_the_saddle": "N–C 1.76 Å", "log10_prefactor": 13.2}, {"step": "AlH* → Al* + H*", "times": "27/5", "rev-vdW-DF2": [-0.24, 0.02, 13.0, 13.1, 13.1], "r²SCAN+rVV10": [-0.27, 0.02, 13.0, 13.1, 13.1], "optB88-vdW": [-0.23, 0.03, 13.0, 13.1, 13.1], "RPBE": [-0.21, 0.02, 13.0, 13.1, 13.1], "bonds_at_the_saddle": "Al–H 2.25 Å", "log10_prefactor": 13.2}, {"step": "CHC* + H* → CH2C*", "times": "13/4", "rev-vdW-DF2": [0.1, 0.86, 5.0, 6.6, 7.7], "r²SCAN+rVV10": [0.23, 0.99, 3.6, 5.5, 6.8], "optB88-vdW": [0.06, 0.86, 5.0, 6.6, 7.8], "RPBE": [-0.09, 0.69, 6.8, 8.1, 9.0], "bonds_at_the_saddle": "C–H 1.54 Å", "log10_prefactor": 14.2}, {"step": "CH2C* + H* → CH2CH*", "times": "13/4", "rev-vdW-DF2": [0.37, 0.75, 5.0, 6.4, 7.4], "r²SCAN+rVV10": [0.51, 0.86, 3.8, 5.5, 6.6], "optB88-vdW": [0.31, 0.75, 5.0, 6.4, 7.4], "RPBE": [0.34, 0.74, 5.1, 6.5, 7.5], "bonds_at_the_saddle": "C–H 1.38 Å", "log10_prefactor": 13.0}, {"step": "CH2CH* + H* → C2H4*", "times": "13/4", "rev-vdW-DF2": [0.19, 0.45, 8.2, 9.1, 9.7], "r²SCAN+rVV10": [0.29, 0.55, 7.1, 8.2, 8.9], "optB88-vdW": [0.14, 0.45, 8.2, 9.1, 9.7], "RPBE": [0.13, 0.44, 8.3, 9.2, 9.8], "bonds_at_the_saddle": "C–H 1.58 Å", "log10_prefactor": 13.0}, {"step": "C2H4* → C2H4(g)", "times": "13/4", "rev-vdW-DF2": [1.37, 1.37, 2.3, 4.8, 6.5], "r²SCAN+rVV10": [1.56, 1.56, 0.3, 3.1, 5.1], "optB88-vdW": [1.26, 1.26, 3.5, 5.8, 7.3], "RPBE": [0.63, 0.63, 10.2, 11.3, 12.0], "log10_prefactor": 16.8}, {"step": "CN* + H* → HCN*", "times": "1/4", "rev-vdW-DF2": [-0.16, 0.83, 4.6, 6.2, 7.3], "r²SCAN+rVV10": [-0.06, 0.96, 3.2, 5.0, 6.3], "optB88-vdW": [-0.17, 0.84, 4.5, 6.1, 7.2], "RPBE": [-0.11, 0.78, 5.1, 6.6, 7.6], "bonds_at_the_saddle": "C–H 1.40 Å", "log10_prefactor": 13.5}, {"step": "HCN* → HCN(g)", "times": "1/4", "rev-vdW-DF2": [2.29, 2.29, -6.7, -2.6, 0.3], "r²SCAN+rVV10": [2.58, 2.58, -9.9, -5.2, -1.9], "optB88-vdW": [2.16, 2.16, -5.3, -1.4], "RPBE": [1.48, 1.48, 1.9, 4.6, 6.4], "log10_prefactor": 17.5}, {"step": "2 CH* → C2H2*", "times": "17/20", "rev-vdW-DF2": [0.08, 1.38, -2.6, 0.0, 1.8], "r²SCAN+rVV10": [0.22, 1.51, -4.0, -1.2, 0.8], "optB88-vdW": [0.03, 1.34, -2.1, 0.4, 2.2], "RPBE": [0.1, 1.41, -2.9, -0.3, 1.6], "bonds_at_the_saddle": "C–C 2.08 Å", "log10_prefactor": 12.1}, {"step": "C2H2* → CHC* + H*", "times": "17/20", "rev-vdW-DF2": [0.31, 1.27, 2.0, 4.1, 5.7], "r²SCAN+rVV10": [0.24, 1.32, 1.4, 3.6, 5.2], "optB88-vdW": [0.33, 1.31, 1.5, 3.7, 5.3], "RPBE": [0.37, 1.26, 2.1, 4.2, 5.7], "bonds_at_the_saddle": "C–H 1.53 Å", "log10_prefactor": 15.3}, {"step": "C* + H* → CH*", "times": "6/5", "rev-vdW-DF2": [0.02, 0.97, 2.9, 4.8, 6.0], "r²SCAN+rVV10": [0.11, 1.08, 1.9, 3.9, 5.3], "optB88-vdW": [-0.02, 0.98, 2.9, 4.7, 6.0], "RPBE": [-0.03, 0.98, 2.9, 4.7, 6.0], "bonds_at_the_saddle": "C–H 1.61 Å", "log10_prefactor": 13.3}, {"step": "1/5 RuAl(s) + Al* → 1/5 RuAl6(s)", "times": "27/5", "reaction_energy_eV": {"rev-vdW-DF2": 0.69, "r²SCAN+rVV10": 0.67, "optB88-vdW": 0.72, "RPBE": 0.44}}]}]}, "competing_reactions": {"fastest_steps_of_each_reactant_and_ligand": {"Ru(C6H6)(chd)*": [{"step": "Ru(C6H6)(chd)* → Ru(cyclo[CCHCHCHCHCH])(chd)* + H*", "values": "as above"}, {"step": "Ru(C6H6)(chd)* → Ru(cyclo[CH2CHCHCHCHCH])(C6H6)* + H*", "rev-vdW-DF2": [-1.98, 0.62, 7.5, 8.4, 9.0], "r²SCAN+rVV10": [-2.37, 0.54, 8.3, 9.0, 9.6], "optB88-vdW": [-1.71, 0.59, 7.8, 8.6, 9.2], "RPBE": [-0.72, 0.54, 8.3, 9.0, 9.6], "bonds_at_the_saddle": "C–H 1.65 Å", "log10_prefactor": 13.8}, {"step": "Ru(C6H6)(chd)* → Ru(C6H6)(chd)(g)", "rev-vdW-DF2": [1.12, 1.12, 5.9, 7.9, 9.2], "r²SCAN+rVV10": [1.27, 1.27, 4.3, 6.5, 8.1], "optB88-vdW": [1.08, 1.08, 6.3, 8.1, 9.5], "RPBE": [-0.39, 0.0, 13.0, 13.1, 13.1], "log10_prefactor": 17.7}], "AlH3(N(CH3)3)*": [{"step": "AlH3(N(CH3)3)* → AlH2(N(CH3)3)* + H*", "rev-vdW-DF2": [-0.33, 0.07, 12.9, 13.0, 13.0], "r²SCAN+rVV10": [-0.51, 0.07, 12.8, 12.9, 13.0], "optB88-vdW": [-0.22, 0.09, 12.7, 12.8, 12.9], "RPBE": [-0.31, 0.08, 12.8, 12.9, 13.0], "bonds_at_the_saddle": "Al–H 2.48 Å", "log10_prefactor": 13.6}, {"step": "AlH3(N(CH3)3)* → AlH3* + N(CH3)3*", "values": "as above"}, {"step": "AlH3(N(CH3)3)* → AlH3(N(CH3)3)(g)", "rev-vdW-DF2": [3.71, 3.71, -21.8, -15.1, -10.4], "r²SCAN+rVV10": [4.13, 4.13, -26.4, -18.8, -13.6], "optB88-vdW": [3.58, 3.58, -20.4, -13.9, -9.4], "RPBE": [2.74, 2.74, -11.5, -6.5, -3.1], "log10_prefactor": 17.5}], "chd*": [{"step": "chd* → cyclo[CH2CHCHCHCHCH]* + H*", "rev-vdW-DF2": [-0.49, 0.17, 11.7, 11.9, 12.0], "r²SCAN+rVV10": [-0.67, 0.0, 13.0, 13.1, 13.1], "optB88-vdW": [-0.38, 0.29, 10.4, 10.8, 11.0], "RPBE": [-0.34, 0.29, 10.4, 10.7, 11.0], "bonds_at_the_saddle": "C–H 1.46 Å", "log10_prefactor": 13.3}, {"step": "chd* → chd(g)", "rev-vdW-DF2": [2.12, 2.12, -4.4, -0.5, 2.1], "r²SCAN+rVV10": [2.31, 2.31, -6.4, -2.2, 0.7], "optB88-vdW": [2.0, 2.0, -3.1, 0.5, 3.0], "RPBE": [0.72, 0.72, 10.6, 11.8, 12.7], "log10_prefactor": 18.1}], "C6H6*": [{"step": "C6H6* → cyclo[CCHCHCHCHCH]* + H*", "rev-vdW-DF2": [0.11, 0.65, 8.1, 9.0, 9.6], "r²SCAN+rVV10": [0.06, 0.71, 7.5, 8.5, 9.2], "optB88-vdW": [0.19, 0.74, 7.2, 8.2, 9.0], "RPBE": [0.29, 0.85, 5.9, 7.2, 8.1], "bonds_at_the_saddle": "C–H 1.68 Å", "log10_prefactor": 14.7}, {"step": "C6H6* → C6H6(g)", "values": "as above"}], "N(CH3)3*": [{"step": "N(CH3)3* → CH3N(CH2)CH3* + H*", "values": "as above"}, {"step": "N(CH3)3* → N(CH3)3(g)", "values": "as above"}]}, "the_precursor_alone": {"about": "One dose and purge of the precursor on the clean face at 400 °C, in rev-vdW-DF2's simulation.", "gases_given_off_less_taken_up_per_nm2": {"H2(g)": 8.2, "Ru(C6H6)(chd)(g)": -2.6, "C6H6(g)": 2.2}, "left_on_each_nm2": {"CCHCHCC*": 3.5, "C*": 0.52, "Al*": 0.15}, "one_of_its_routes": "Ru(C6H6)(chd)(g) → Ru(s) + C6H6(g) + 6/5 CCHCHCC* + 14/5 H2(g)", "steps": [{"step": "Ru(C6H6)(chd)(g) → Ru(C6H6)(chd)*", "values": "as above"}, {"step": "Ru(C6H6)(chd)* → Ru(cyclo[CCHCHCHCHCH])(chd)* + H*", "values": "as above"}, {"step": "Ru(cyclo[CCHCHCHCHCH])(chd)* → Ru(chd)* + cyclo[CCHCHCHCHCH]*", "values": "as above"}, {"step": "Ru(chd)* → Ru(cyclo[CH2CHCHCHCHCH])* + H*", "values": "as above"}, {"step": "Ru(cyclo[CH2CHCHCHCHCH])* → Ru* + cyclo[CH2CHCHCHCHCH]*", "values": "as above"}, {"step": "cyclo[CH2CHCHCHCHCH]* → C6H6* + H*", "values": "as above"}, {"step": "C6H6* → C6H6(g)", "values": "as above"}, {"step": "cyclo[CCHCHCHCHCH]* → CHCHCHCHCHC*", "values": "as above"}, {"step": "CHCHCHCHCHC* → CCHCHCHCHC* + H*", "values": "as above"}, {"step": "CCHCHCHCHC* → CCHCHCCHC* + H*", "values": "as above"}, {"step": "CCHCHCCHC* → CCHCHC* + CHC*", "values": "as above"}, {"step": "CHC* → C2* + H*", "times": "3/5", "values": "as above"}, {"step": "2 CHC* → CCHCHC*", "times": "1/5", "values": "as above"}, {"step": "C2* → 2 C*", "times": "3/5", "values": "as above"}, {"step": "CCHCHC* + C* → CCHCHCC*", "times": "6/5", "values": "as above"}, {"step": "2 H* → H2*, with no saddle by assumption", "times": "14/5", "note": "Many starts of H2* fell apart as they relaxed on the learned potential PET-MAD, so the simulation lets it split and rejoin with no saddle, beside any path that has one. DFT didn't test that.", "reaction_energy_eV": {"rev-vdW-DF2": 0.52, "r²SCAN+rVV10": 0.66, "optB88-vdW": 0.5, "RPBE": 0.49}}, {"step": "H2* → H2(g)", "times": "14/5", "rev-vdW-DF2": [0.78, 0.78, 6.4, 7.8, 8.7], "r²SCAN+rVV10": [0.94, 0.94, 4.7, 6.4, 7.5], "optB88-vdW": [0.69, 0.69, 7.4, 8.6, 9.4], "RPBE": [0.56, 0.56, 8.7, 9.7, 10.4], "log10_prefactor": 14.7}, {"step": "Ru* → Ru(s)", "values": "as above"}]}, "by_thermodynamics": {"about": "Each reactant's most favourable overall reaction by itself or with the film, whatever its rate, among the calculated solids and this network's gases, by rev-vdW-DF2's free energy at 300 °C.", "Ru(C6H6)(chd)": {"reaction": "Ru(C6H6)(chd)(g) → Ru(s) + 17/2 C(s) + 7/2 CH4(g)", "electronic energy, and free energy at 200, 300 and 400 °C with each gas at 1 bar, in eV": {"rev-vdW-DF2": [-5.39, -7.0, -7.3, -7.58], "r²SCAN+rVV10": [-5.57, -7.17, -7.47, -7.75], "optB88-vdW": [-5.54, -7.15, -7.45, -7.73], "RPBE": [-4.44, -6.05, -6.35, -6.63]}, "agreement": "The functionals agree on the sign at 300 °C, where they differ by up to 1.12 eV, or 16% of its mean size."}, "AlH3(N(CH3)3)": {"reaction": "AlH3(N(CH3)3)(g) → AlN(s) + 3 CH4(g)", "electronic energy, and free energy at 200, 300 and 400 °C with each gas at 1 bar, in eV": {"rev-vdW-DF2": [-4.87, -5.97, -6.21, -6.44], "r²SCAN+rVV10": [-5.29, -6.39, -6.63, -6.86], "optB88-vdW": [-4.94, -6.04, -6.27, -6.5], "RPBE": [-4.98, -6.09, -6.32, -6.55]}, "agreement": "The functionals agree on the sign at 300 °C, where they differ by up to 0.42 eV, or 7% of its mean size."}}, "decomposition_in_the_gas": {"method": "Single points in Gaussian bases in our DFT code, on PBE0-D3(BJ) structures, for the single steps that a search with the learned potential OrbMol-v2 found likeliest. Saddles have transition-state theory's rates, and bonds that break without one a ceiling, from rejoining at every collision. The rates are for 10 Pa of the vapour in 100 Pa of N2, and are forward ones alone, so less is lost where the products rejoin. Surfaces, chains and routes of several steps aren't counted, and can be far faster. Against 5 measured rates of silanes' and aluminium alkyls' eliminations at high pressure, the rates were off by a mean factor of 18.1 in ωB97M-V, 19.8 in PBE0-D3(BJ) and 86.0 in r²SCAN-D4. As free-energy barriers, in ωB97M-V, 8 differences between them of over 0.2 eV (0.68 on average) were 29% off, and 100% had the right sign. So ωB97M-V missed our pass mark (tenfold, with differences under 50% off and 85% right in sign). No transition metal's rate was checked, nor the slowing at low pressure. These rates aren't in the simulation.", "Ru(C6H6)(chd)": {"fastest_at_400_°C": "Ru(C6H6)(chd) → Ru(chd) + C6H6", "doubts": ["A cyclic diene can pass its hydrogens to the metal and on to another ligand, or lose them as H2, in several steps, which the total lacks.", "Some of these results are doubtful; see the notes after them."], "log10 of a ceiling on the calculated channels' forward rate per second at 200, 300 and 400 °C": {"ωB97M-V": [-14.0, -8.3, -4.3], "PBE0-D3(BJ)": [-14.0, -8.3, -4.3], "r²SCAN-D4": [-15.0, -9.1, -5.0], "ωB97M(2)": [-20.2, -13.4, -8.6], "CCSD(T)": [-17.6, -11.3, -6.8]}, "notes_on_the_results": {"doubts": ["ωB97M-V's energy of Ru(C6H6)(chd) → Ru(chd) + C6H6 is 33 kJ/mol below CCSD(T)'s 338 (both electronic), so the main value is unsure.", "The energy of Ru(C6H6)(chd) → Ru(chd) + C6H6 by ωB97M(2) lies 47 kJ/mol outside the other functionals' 305 to 314 (all electronic). Either side may be wrong."]}}, "AlH3(N(CH3)3)": {"fastest_at_400_°C": "AlH3(N(CH3)3) → AlH3 + N(CH3)3", "log10 of a ceiling on the calculated channels' forward rate per second at 200, 300 and 400 °C": {"ωB97M-V": [2.3, 4.2, 5.3], "PBE0-D3(BJ)": [2.3, 4.2, 5.3], "r²SCAN-D4": [2.0, 4.1, 5.2], "ωB97M(2)": [2.2, 4.2, 5.3], "CCSD(T)": [2.1, 4.1, 5.3]}}}}, "simulated_growth": {"about": "Simulated every 25 °C. Growth is the metal's atoms a nm² in the last cycle, and counts from 0.15. It's unlimited, as in chemical vapour deposition, if it's over 30 or if a dose of the precursor by itself still deposits over a quarter as much after 200 to 1,900 s of it, on the shared steps, which lack any traps or routes that this cycle's add. That deposit may then still be changing, by tenfold or more. What one reactant deposits otherwise is named at about that share, and etching is a net loss of the metal. Such rates assume an endless supply of gas. Self-limited growth needn't be saturated, since the cycle may clear the residues that stop a reactant by itself. A window is where growth is self-limited, the metal's share of the deposit is within 9 at.% of the film's, the precursor doesn't go on depositing with its residues, and no foreign solid is named. One is named only if it's favoured at the end of every dose (in unlimited growth, of the precursor's), among the elements and the incomplete set of compounds, nearly all binary, that were calculated. The face also has to hold over one atom a nm² of each of its foreign elements, even if only in whole ligands, so a solid may be favoured within a window too. Of several, the one that gains most for each of its atoms is named, though another may be more stable. All four functionals put every checked deposition from a halide, a carbonyl or RuO4 too far uphill, by about half of its enthalpy's mean size, so a lack of growth, or etching, may be false even where they agree.", "doubt": "The precursor's carbon has no sink in the model's main runs, so any that stays shuts the face, and limits the growth by assumption. A lack of deposition by the precursor alone, or a window's upper end, is therefore no sign that it's stable. In the other limit, if its carbon can also become graphite with no barrier, which may be too easy, the precursor alone first goes on depositing at 250 °C in rev-vdW-DF2. Only bare C atoms and chains become graphite, so any other fragments can jam the face, and delay that by over 100 K.", "rev-vdW-DF2": {"outcomes": {"50 to 100 °C": "the cycles deposit an excess of the co-reactant's metal, with solid Al4C3 favoured; the co-reactant by itself, from the clean face, goes on depositing its own metal", "125 to 200 °C": "the cycles deposit an excess of the co-reactant's metal, with solid AlN favoured; the co-reactant by itself, from the clean face, goes on depositing its own metal", "225 to 650 °C": "the cycles deposit an excess of the co-reactant's metal, with solid C favoured; the co-reactant by itself, from the clean face, goes on depositing its own metal"}, "°C": [100, 150, 200, 250, 300, 350, 400], "Ru in a cycle": [0, 0.03, 0.048, 0, 0, 0, 0], "Al in a cycle": [3400000, 9800000, 11000000, 12000000, 12000000, 11000000, 11000000], "Ru from the precursor alone, with no sink for its carbon": [0, 0.02, 0, 0, 0, 0, 0], "Ru from the precursor alone, if its residues can form solids, and its carbon graphite, with no barrier": [0, 0.02, 0, 3.4, 20, 670, 4600], "atoms from AlH3(N(CH3)3) alone, in one dose after a long exposure of the clean face": [3400000, 9800000, 11000000, 12000000, 12000000, 11000000, 11000000], "still_changing_in_the_last_cycle": "175 to 200 °C", "C left in broken ligands by its first dose": [9.6, 9.6, 15, 20, 20, 20, 18]}, "r²SCAN+rVV10": {"outcomes": {"50 °C": "the cycles deposit an excess of the co-reactant's metal, with solid Al4C3 favoured; the co-reactant by itself, from the clean face, goes on depositing its own metal", "75 to 250 °C": "the cycles deposit an excess of the co-reactant's metal, with solid AlN favoured; the co-reactant by itself, from the clean face, goes on depositing its own metal", "275 to 650 °C": "the cycles deposit an excess of the co-reactant's metal, with solid C favoured; the co-reactant by itself, from the clean face, goes on depositing its own metal"}, "°C": [100, 150, 200, 250, 300, 350, 400], "Ru in a cycle": [0, 0.0098, 0, 0.033, 0.052, 0, 0], "Al in a cycle": [2100000, 9100000, 11000000, 12000000, 12000000, 11000000, 11000000], "Ru from the precursor alone, with no sink for its carbon": [0, 0.0062, 0.015, 0, 0, 0, 0], "Ru from the precursor alone, if its residues can form solids, and its carbon graphite, with no barrier": [0, 0.0062, 0.3, 2.5, 4.2, 220, 1700], "atoms from AlH3(N(CH3)3) alone, in one dose after a long exposure of the clean face": [2100000, 9100000, 11000000, 12000000, 12000000, 11000000, 11000000], "still_changing_in_the_last_cycle": "175 °C", "C left in broken ligands by its first dose": [9.6, 9.6, 11, 18, 20, 20, 20]}, "optB88-vdW": {"outcomes": {"50 to 200 °C": "the cycles deposit an excess of the co-reactant's metal, with solid Al4C3 favoured; the co-reactant by itself, from the clean face, goes on depositing its own metal", "225 to 350 °C": "the cycles deposit an excess of the co-reactant's metal, with solid C favoured; the co-reactant by itself, from the clean face, goes on depositing its own metal", "375 °C": "the cycles deposit an excess of the co-reactant's metal, with solid AlN favoured; the co-reactant by itself, from the clean face, goes on depositing its own metal", "400 to 650 °C": "the cycles deposit an excess of the co-reactant's metal, with solid C favoured; the co-reactant by itself, from the clean face, goes on depositing its own metal"}, "°C": [100, 150, 200, 250, 300, 350, 400], "Ru in a cycle": [0, 0.034, 0, 0, 0, 0, 0], "Al in a cycle": [4600000, 13000000, 13000000, 12000000, 12000000, 11000000, 11000000], "Ru from the precursor alone, with no sink for its carbon": [0, 0.02, 0, 0, 0, 0, 0], "Ru from the precursor alone, if its residues can form solids, and its carbon graphite, with no barrier": [0, 0.02, 0, 0, 4.4, 140, 2000], "atoms from AlH3(N(CH3)3) alone, in one dose after a long exposure of the clean face": [4600000, 13000000, 13000000, 12000000, 12000000, 11000000, 11000000], "still_changing_in_the_last_cycle": "150 to 175 and 300 °C", "C left in broken ligands by its first dose": [9.6, 9.6, 14, 20, 21, 21, 18]}, "RPBE": {"outcomes": {"50 to 175 °C": "the cycles deposit an excess of the co-reactant's metal; the co-reactant by itself, from the clean face, goes on depositing its own metal", "200 °C": "the cycles deposit an excess of the co-reactant's metal, with solid Al4C3 favoured; the co-reactant by itself, from the clean face, goes on depositing its own metal", "225 to 650 °C": "the cycles deposit an excess of the co-reactant's metal, with solid C favoured; the co-reactant by itself, from the clean face, goes on depositing its own metal"}, "°C": [100, 150, 200, 250, 300, 350, 400], "Ru in a cycle": [0, 0, 0, 0, 0, 0, 0], "Al in a cycle": [1500, 27000, 300000, 2300000, 12000000, 11000000, 11000000], "Ru from the precursor alone, with no sink for its carbon": [0, 0, 0, 0, 0, 0, 0], "Ru from the precursor alone, if its residues can form solids, and its carbon graphite, with no barrier": [0, 0, 0, 0, 0, 0, 0], "atoms from AlH3(N(CH3)3) alone, in one dose after a long exposure of the clean face": [1500, 27000, 300000, 2300000, 12000000, 11000000, 11000000], "C left in broken ligands by its first dose": [0, 0, 0, 0, 0, 0, 0]}, "rev-vdW-DF2, if every adsorbate crowds every other": {"50 to 175 °C": "the cycles deposit an excess of the co-reactant's metal; the co-reactant by itself, from the clean face, goes on depositing its own metal", "200 °C": "the cycles deposit an excess of the co-reactant's metal, with solid Al4C3 favoured; the co-reactant by itself, from the clean face, goes on depositing its own metal", "225 to 250 °C": "the cycles deposit an excess of the co-reactant's metal, with solid C favoured; the co-reactant by itself, from the clean face, goes on depositing its own metal", "275 °C": "the equations couldn't be integrated", "300 to 475 °C": "the cycles deposit an excess of the co-reactant's metal, with solid C favoured; the co-reactant by itself, from the clean face, goes on depositing its own metal", "500 to 650 °C": "the cycles deposit an excess of the co-reactant's metal; the co-reactant by itself, from the clean face, goes on depositing its own metal"}}, "one_simulated_cycle": {"about": "Cycle 3 of rev-vdW-DF2's simulation at 400 °C, on each nm². Only the largest amounts are given.", "doses": [{"dose": "Ru(C6H6)(chd)", "gases_given_off_less_taken_up": {"N(CH3)3(g)": 0.05, "H2(g)": 0.037}, "left_after_its_purge": {"Al*": 14, "AlH*": 4.7, "CCHCHCHC*": 4.1, "CCHCHCC*": 0.5, "Al(N(CH3)3)*": 0.45}, "change_in_solids": {"Al(s)": 0.12}}, {"dose": "AlH3(N(CH3)3)", "gases_given_off_less_taken_up": {"H2(g)": 16000000, "AlH3(N(CH3)3)(g)": -11000000, "N(CH3)3(g)": 11000000, "CH4(g)": 5.5, "HCN(g)": 3.2, "C2H4(g)": 0.42}, "left_after_its_purge": {"Al*": 14, "AlH*": 4.8, "CCHCHCHC*": 4.1, "Al(N(CH3)3)*": 0.5, "CCHCHCC*": 0.5}, "change_in_solids": {"Al(s)": 11000000}}]}, "simulated_window_up_to_400_°C": {"rev-vdW-DF2": "none", "r²SCAN+rVV10": "none", "optB88-vdW": "none", "RPBE": "none", "agreement": "No functional has one.", "rev-vdW-DF2, if every adsorbate crowds every other": "none"}}